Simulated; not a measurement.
{"formula": "Ca2RuIr3Ga4", "space_group": "P-4m2", "property": "plasma frequency and Fermi velocity", "method": {"name": "r²SCAN", "program": "The DFT code and BoltzTraP2 26.3.1", "known_error": "In our tests on 28 metals, its plasma frequencies missed the measured ones by 13% in the median and were mostly too high, most of all in the magnets Fe and FeSn, at 1.7 and 2.6 times the measured."}, "notes": ["BoltzTraP2 interpolated the bands from 720 irreducible k-points. The sums over the Fermi surface are at 300 K, without spin–orbit coupling. The plasma frequency is Drude's, unscreened. All electrons are taken to have one mean free path λ, which isn't calculated. Correlations that make electrons heavier are left out."], "values": {"plasma_frequency_eV": 3.64, "rms_fermi_velocity_1e5_m_per_s": 4.52, "resistivity_times_mean_free_path_1e-16_ohm_m2": 17.4, "lowest_plasma_frequency_eV": 1.97, "highest_plasma_frequency_eV": 4.24, "resistivity_times_mean_free_path_along_best_axis_1e-16_ohm_m2": 12.9, "resistivity_times_mean_free_path_along_worst_axis_1e-16_ohm_m2": 55.8}, "structure": {"cell": {"a": 4.248, "c": 10.077}, "sites": [["Ca", "2g", 0, 0.5, 0.2377], ["Ru", "1a", 0, 0, 0], ["Ir", "1b", 0.5, 0.5, 0], ["Ir", "2g", 0, 0.5, 0.6284], ["Ga", "1c", 0.5, 0.5, 0.5], ["Ga", "1d", 0, 0, 0.5], ["Ga", "2g", 0, 0.5, 0.8737]], "relaxed_in": "r²SCAN", "starting_structure": "a calculated one from the Alexandria database"}, "ground_state": {"method": "r²SCAN", "program": "dft", "energy_above_hull_meV_per_atom": 45, "magnetic_order": "none"}, "notes_on_the_results": {"notes": ["The plasma frequency is 4.24 eV in the ab plane and 1.97 along c, with a root mean square of 3.64. On their own k-mesh, these sums have 0.45 states per eV and atom at the Fermi level.", "The resistivity times λ is 12.9 × 10⁻¹⁶ Ω m² in the ab plane and 55.8 along c, with a harmonic mean of 17.4."]}, "run_times": {"this_property": ["r²SCAN single point with band energies (10 atoms, 256 k-points, bands at 50 k-points): 38 s on 4 vCPUs (AMD EPYC).", "r²SCAN single point with band energies, 6 runs (10 atoms, 256 k-points): from 16 s (bands at 126 k-points) to 33 s (bands at 720 k-points) on 16 vCPUs (AMD EPYC), summing to 2.6 min.", "BoltzTraP2, band interpolation and Boltzmann transport, 4 runs (10 atoms, 9 bands): from 4 s (50 irreducible k-points) to 8 s (720 irreducible k-points) on 4 vCPUs (AMD EPYC), summing to 22 s.", "Together these used 46 vCPU-minutes."]}}